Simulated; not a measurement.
{"formula": "LiMgHf2Rh4", "space_group": "R-3m", "property": "orbital make-up of the electronic states", "method": {"name": "r²SCAN, with Löwdin's projections of the states", "program": "our DFT code", "known_error": "In our tests on 61 crystals, our DFT code and VASP agreed within 0.05 eV on a centre and 1 point on a share nine times in ten, but another choice of orbitals often changes a share by 10 to 60% of itself, and typically moves a centre by 0.1 eV, or by 0.3 for an early metal's d and 0.7 for a metal's p."}, "notes": ["Our DFT code projects the states on free atoms' orbitals, made orthogonal by Löwdin's method, and our own script averages over energy, so counts and shares are approximate.", "A shell's centre is the mean energy of the middle 80% of its filled states, over all its element's atoms, and its marks are the means around their 10% and 90% points. Its count includes its share of the bonds, so a formally empty shell has one too.", "Energies are from the Fermi level, and states are counted down to −12 eV, or −17 for Hf 5d. A shell may have gaps between its marks, so its centre is a mean and needn't be a level. Weight in a distant band can pull a mark far out, and the centre too.", "Densities of states are of both spins, and are converged to about 5%, except beside narrow peaks and in dips. Those at the Fermi level are averaged over about 0.1 eV, so beside a steep edge they take in its tail.", "The rest of the states lies in shells that aren't named, such as most elements' outer s, or in no orbital, as between the atoms. Most metals' empty p shells aren't projected on, so their neighbours' counts and shares take in part of that weight.", "These states are calculated without spin–orbit coupling, which would split Hf 5d."], "values": {"filled_shells": {"Hf 5d": {"electrons_per_atom": 2.9, "centre_eV": -2.93, "lower_mark_eV": -4.4, "upper_mark_eV": -0.7}, "Rh 4d": {"electrons_per_atom": 8.5, "centre_eV": -2.65, "lower_mark_eV": -4.1, "upper_mark_eV": -1.3}}, "states_at_the_fermi_level_per_eV_per_atom": 0.34, "mean_states_per_eV_per_atom_in_ranges_from_the_fermi_level": {"−1.5 to 0 eV": 0.57, "−0.3 to 0 eV": 0.36, "0 to 0.3 eV": 0.27, "0 to 1.5 eV": 0.41}, "shares_at_the_fermi_level_percent": {"Hf 5d": 38, "Rh 4d": 23, "the rest": 39}, "states_at_the_fermi_level_per_eV_per_atom_of_its_element": {"Hf 5d": 0.52, "Rh 4d": 0.15}}, "structure": {"cell": {"a": 4.43, "c": 21.713}, "sites": [["Li", "3a", 0, 0, 0], ["Mg", "3b", 0, 0, 0.5], ["Hf", "6c", 0, 0, 0.252], ["Rh", "6c", 0, 0, 0.1247], ["Rh", "6c", 0, 0, 0.3747]], "relaxed_in": "r²SCAN", "starting_structure": "a calculated one from the Alexandria database"}, "ground_state": {"method": "r²SCAN", "program": "our DFT code", "energy_above_hull_meV_per_atom": 0, "magnetic_order": "none"}, "notes_on_the_results": {"notes": ["Within 1.5 eV of the Fermi level the density of states, per eV and atom and averaged over about 0.1 eV, is highest (1.23) at the lower end of that range. Within 1.5 eV of the Fermi level it is lowest (0.14) at +0.45 eV."]}, "run_times": {"this_property": ["Our DFT code, r²SCAN single point with density of states (8 atoms, 10×10×10 k-mesh, 17×17×17 k-mesh for the density of states): 52 s on 16 vCPUs (Intel Xeon)."]}}